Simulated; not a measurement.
{"material": "Pm-3m FeRh(100) on Imma Zn₂SnO₄(001) [spinel (100)]", "family": "metals on semiconductors and insulators", "design": {"substrate": "Zn2SnO4", "film": "FeRh", "fit": 1}, "method": "One abrupt interface between two stoichiometric slabs in vacuum, at 0 K, with the film strained to the substrate. Indices are on the axes of each space group's standard setting. Each crystal was relaxed beforehand in r²SCAN+rVV10 in VASP. The learned potential PET-MAD ranked its faces and endings, and with D3 chose the arrangement, and but for magnetic metals and some other magnets set the film's thinning and inner displacements and each slab's far face, which DFT holds as they are. r²SCAN+rVV10 in our DFT code (PAW, 480 eV, dipole correction) relaxed up to 6 Å on each side of the interface, and the same atoms of each slab alone, for up to three pairs of endings. The values are those of the pair with the highest work of separation less the cost of its two cuts, which is the potential's less what the bare slabs gain in DFT. That pair's bare film is then compared, by its shape, with a table, made once beforehand, of the substrates that this library's calculations relaxed for the same cut of its face. Here the most like of them lies clearly above the lowest in a cell that tiles this one, of those with no more paired anions. So the film is also started from that lowest slab, strained to fit, and relaxed and run in the same way as the search's. It ends 0.11 J/m² lower, so the work of separation, the film's bare levels and the dipole are that film's. Band edges are those of the unstrained bulk crystals in HSE06, plus any spin–orbit shift, lined up by the atoms' potentials in each slab's middle, and followed to the interface along any field there. The spin–orbit shifts of Zn₂SnO₄ are from r²SCAN in VASP.", "check_against_measurements": {"summary": "The barriers were compared with published measurements on 249 pairs, whatever face was measured and with a pair's two barriers related by its measured gap, and were 0.45 eV off for electrons and 0.53 for holes (root mean square), with the largest misses on wide gaps. Their differences between two substrates under one metal beat predicting none, though for electrons only narrowly without the gaps of over 5 eV, but those between two metals on one substrate didn't: they were 0.44 eV off against 0.38, though 70% of those measured at 0.2 eV or more had the right sign. The works were compared with those of 62 pairs, mostly from liquid drops on ceramics or glass and then raised by 28% (the median by which the solid metals' calculated surface energies exceed their liquids' measured surface tensions), and were 0.76 J/m² too high on average, most of all on nitrides, SiC and diamond, and their differences were worse than predicting none (1.04 against 0.54 J/m²). The dipole is unchecked. Where two metals' barriers were calculated to differ by 0.65 eV or more, the measured difference was typically a third of that, so a ranking of metals is the calculation's, and may not hold in real contacts. The 25 electron barriers that were calculated at 0.6 eV or less, with 1.5 eV or more for holes, were 0.5 eV too low on average. About a fifth of the library was added after this comparison: most of its magnets, ordered alloys and semimetals, every crystal of over 24 atoms, and those with Pr, Nd or a noble gas. Eleven electron barriers with those metals, seven of them Cr's, were then 0.77 eV off, or 0.43 without Cr on BN, which was 2.2 eV too low. Three more were stopped unfinished.", "properties": {"electron barrier": {"bar": "missed, with an error in a change of substrate of 0.63 eV, against a bar of 0.40 and 1.31 for predicting no change", "least_change_taken_as_resolved": "0.65 eV"}, "hole barrier": {"bar": "missed, with an error in a change of substrate of 0.80 eV, against a bar of 0.40 and 1.71 for predicting no change", "least_change_taken_as_resolved": "0.8 eV"}}, "failed": {"a barrier's change between two metals on one substrate": "an error of 0.44 eV, against a bar of 0.40 and 0.38 for predicting no change", "work of separation": "an error in a change of 1.04 J/m², against a bar of 0.45 and 0.54 for predicting no change"}}, "known_limit": "Against measurements of liquid metals on crystals with a gap, this method's works of separation did worse than predicting no change. They are those of ideal, clean faces, and can be many times the measured ones, above all on diamond, SiC and nitrides. Our DFT code often warns that a k-mesh, which is shifted off Γ, lacks the crystal's symmetry. For 107 bulk crystals with that warning, the HSE06 gaps were within 0.1 eV of VASP's. Its effect on the slabs is untested.", "warnings": ["r²SCAN often makes a magnetic metal's moments too large, as it may FeRh's.", "Zn₂SnO₄ is a small ordered cell, which stands for a crystal whose mixed atoms are usually disordered. Its gap and band edges may differ from a random one's by a few tenths of an eV.", "Nothing tests how far the two crystals would react in time, or whether this interface could be grown. Other faces, endings or oxygen contents can give very different values."], "caution": "Some of these results are doubtful; see the notes after them.", "substrate": {"formula": "Zn2SnO4", "space_group": "Imma", "lattice_lengths_A": [5.984, 6.236, 8.66], "face": "(001)", "cells_in_the_ending": 1, "outer_planes_before_relaxing": "Sn₂O₄, Zn at 1.2 Å, Zn₂O₄ at 2.2 Å", "on_the_relaxed_bare_face": "each element's outermost atom lies at a depth of 0.0 Å for O, 0.2 Å for Sn and 1.2 Å for Zn", "hse06_gap_eV": 2.82, "r2scan_rvv10_gap_without_spin_orbit_coupling_eV": 1.53, "spin_orbit_coupling_included": true, "bare_ionisation_energy_eV": 6.77, "bare_electron_affinity_eV": 3.96}, "film": {"formula": "FeRh", "space_group": "Pm-3m", "lattice_lengths_A": [2.984, 2.984, 2.984], "face": "(100)", "cells_in_the_ending": 1, "outer_planes_before_relaxing": "Fe, Rh at 1.5 Å, Fe at 3.0 Å", "on_the_relaxed_bare_face": "each element's outermost atom lies at a depth of 0.0 Å for Fe and 1.3 Å for Rh", "note": "The lattice lengths are the unstrained crystal's, and the bare levels the strained film's.", "bare_work_function_eV": 3.64}, "fit": "4 cells of FeRh(100) on 1 of Zn₂SnO₄(001), with [001] along [100], in 37.3 Å² and 116 atoms; the film is strained by +4.5% and +0.3% in the plane and −2.6% along its normal", "values": {"electron_barrier_eV": null, "hole_barrier_eV": null, "work_of_separation_J_per_m2": null, "shortest_distance_across_A": null, "interface_dipole_eV": null}, "standard_errors": {"electron_barrier_eV": null, "hole_barrier_eV": null, "work_of_separation_J_per_m2": null, "shortest_distance_across_A": null, "interface_dipole_eV": null}, "definitions": {"electron_barrier_eV": "The substrate's conduction edge less the Fermi level.", "hole_barrier_eV": "The Fermi level less the substrate's valence edge.", "work_of_separation_J_per_m2": "The energy to part the interface into two relaxed slabs, with the film still strained.", "shortest_distance_across_A": "The shortest distance between an atom of the substrate and one of the film.", "interface_dipole_eV": "How far joining raises the film's levels against the substrate's, from where a common vacuum level puts them.", "standard_errors": "Rough allowances for tied endings or joined cells, a field in a slab, charge in r²SCAN's bands or a semimetal's gap on the k-mesh. They aren't statistical, and leave out the method's own error."}, "search": ["Zn₂SnO₄ ends, before relaxing and in one cell of its face, in Sn₂O₄, Zn at 1.2 Å, Zn₂O₄ at 2.2 Å", "FeRh ends, before relaxing and in one cell of its face, in Fe, Rh at 1.5 Å, Fe at 3.0 Å", "Zn₂SnO₄'s indices are on its ordered cell's axes, and its (001) is the (100) face of its parent spinel", "the potential has no spin, and was given V in place of Fe", "in the search, magnetic FeRh kept its bulk's structure throughout"], "other_endings": null, "bonding": null, "magnetism": ["bulk FeRh is ferromagnetic, with 3.4 µB on Fe and 1.1 µB on Rh and 4.4 µB for each formula unit, which came lowest from 4 collinear starts in VASP's r²SCAN before it was relaxed, by 55 meV for each magnetic atom; longer and non-collinear orders weren't tried, and the real crystal's may differ", "in our DFT code's spheres, which differ from VASP's, its magnetic atoms nearest the interface have 3.2 µB on Fe, against 3.4 µB on Fe at the bare face; inside the slab they have 3.4 µB on Fe", "with spins started as in the bulk, the joined cell has 71.7 µB, and its parts 71.0"], "moments_of_the_structures_atoms_bohr_magnetons": [-0.0, -0.0, -0.0, -0.0, -0.0, -0.0, -0.0, -0.0, -0.0, -0.0, -0.0, -0.0, -0.0, -0.0, -0.0, -0.0, -0.0, -0.0, -0.0, -0.0, -0.0, -0.0, -0.0, -0.0, -0.0, -0.0, -0.0, -0.0, -0.0, -0.0, -0.0, -0.0, -0.0, -0.0, -0.0, -0.0, 0.0, 0.0, -0.0, -0.0, -0.0, -0.0, -0.0, 0.0, 0.0, 0.0, 0.0, 0.0, 0.0, 0.0, 0.0, 0.0, 0.0, 0.0, 0.0, 0.0, 0.0, 0.0, 0.0, 0.0, 0.0, 0.0, 0.0, 0.0, 0.0, 0.0, 0.0, 0.0, 0.0, 0.0, 0.0, 0.0, 0.0, 0.0, 0.0, 0.02, 0.02, 0.0, 0.08, 0.08, 0.0, 0.0, 0.07, 0.07, 1.15, 3.47, 1.11, 3.45, 1.11, 3.4, 0.97, 3.15, 1.15, 3.47, 1.11, 3.45, 1.1, 3.4, 1.02, 3.15, 1.15, 3.47, 1.11, 3.45, 1.11, 3.4, 0.97, 3.17, 1.15, 3.47, 1.11, 3.45, 1.1, 3.4, 1.02, 3.17], "structure": {"cell_A": [[5.984, 0.0, 0.0], [0.0, 6.236, 0.0], [0.0, 0.0, 50.4]], "symbols": "Zn O O Zn Zn O O Zn O O Sn Sn O O Zn O O Zn Zn O O Zn O O Sn Sn O O Zn O O Zn Zn O O Zn O O Sn Sn O O Zn O O Zn Zn O O Zn O O Sn Sn O O Zn O O Zn Zn O O Zn O O Sn Sn O O Zn O O Zn Zn O O Zn O O Sn Sn O O Rh Fe Rh Fe Rh Fe Rh Fe Rh Fe Rh Fe Rh Fe Rh Fe Rh Fe Rh Fe Rh Fe Rh Fe Rh Fe Rh Fe Rh Fe Rh Fe", "substrate_atoms": 84, "positions_from_the_learned_potential_A": [[2.98, 4.68, 7.07], [5.98, 0.12, 7.32], [5.98, 2.99, 7.32], [1.31, 1.56, 7.46], [4.67, 1.56, 7.45], [2.99, 2.91, 7.5], [2.99, 0.2, 7.51], [5.98, 4.68, 8.18], [1.61, 1.56, 9.62], [4.38, 1.56, 9.62], [2.99, 3.1, 9.61], [2.99, 0.02, 9.62], [4.35, 4.68, 9.54], [1.63, 4.68, 9.54], [0.0, 1.56, 10.82], [2.99, 3.23, 11.65], [2.99, 6.12, 11.65], [4.49, 4.68, 11.74], [1.5, 4.68, 11.74], [0.0, 6.13, 11.87], [0.0, 3.22, 11.87], [2.99, 1.56, 12.68], [4.59, 4.68, 13.9], [1.4, 4.68, 13.9], [0.0, 0.0, 13.91], [0.0, 3.12, 13.91], [1.4, 1.56, 13.91], [4.59, 1.56, 13.91], [2.99, 4.68, 15.13], [0.0, 0.11, 15.94], [0.0, 3.01, 15.94], [1.5, 1.56, 16.07], [4.49, 1.56, 16.07], [2.99, 3.01, 16.2], [2.99, 0.11, 16.2], [0.0, 4.68, 17.01], [1.59, 1.56, 18.23], [4.39, 1.56, 18.23], [2.99, 3.12, 18.24], [2.99, 0.0, 18.24], [4.39, 4.68, 18.24], [1.59, 4.68, 18.24], [0.0, 1.56, 19.46], [2.99, 3.22, 20.27], [2.99, 6.13, 20.27], [4.49, 4.68, 20.4], [1.5, 4.68, 20.4], [0.0, 6.13, 20.53], [0.0, 3.22, 20.53], [2.99, 1.56, 21.34], [4.59, 4.68, 22.56], [1.4, 4.68, 22.56], [0.0, 0.0, 22.57], [0.0, 3.12, 22.57], [1.4, 1.56, 22.57], [4.59, 1.56, 22.57], [2.99, 4.68, 23.79], [0.0, 0.11, 24.6], [0.0, 3.01, 24.6], [1.5, 1.56, 24.73], [4.49, 1.56, 24.73], [2.99, 3.01, 24.86], [2.99, 0.11, 24.86], [0.0, 4.68, 25.67], [1.6, 1.56, 26.93], [4.39, 1.56, 26.93], [2.99, 3.13, 26.88], [2.99, 6.23, 26.88], [4.4, 4.68, 26.93], [1.58, 4.68, 26.93], [0.0, 1.56, 28.12], [2.99, 3.26, 28.93], [2.99, 6.1, 28.92], [4.5, 4.68, 29.07], [1.49, 4.68, 29.07], [0.0, 6.14, 29.27], [5.98, 3.22, 29.27], [3.0, 1.56, 29.83], [4.53, 4.68, 31.29], [1.47, 4.68, 31.3], [0.01, 0.05, 31.32], [0.0, 3.08, 31.32], [1.57, 1.56, 31.22], [4.42, 1.56, 31.22], [0.0, 3.13, 43.33], [4.49, 4.69, 41.88], [0.0, 3.13, 40.43], [4.49, 4.69, 38.97], [0.0, 3.13, 37.52], [4.49, 4.69, 36.07], [0.0, 3.13, 34.61], [4.49, 4.69, 33.16], [3.0, 3.13, 43.33], [1.5, 4.69, 41.88], [3.0, 3.13, 40.43], [1.5, 4.69, 38.97], [3.0, 3.13, 37.52], [1.5, 4.69, 36.07], [3.0, 3.13, 34.61], [1.5, 4.69, 33.16], [0.0, 0.01, 43.33], [4.49, 1.57, 41.88], [0.0, 0.01, 40.43], [4.49, 1.57, 38.97], [0.0, 0.01, 37.52], [4.49, 1.57, 36.07], [0.0, 0.01, 34.61], [4.49, 1.57, 33.16], [3.0, 0.01, 43.33], [1.5, 1.57, 41.88], [3.0, 0.01, 40.43], [1.5, 1.57, 38.97], [3.0, 0.01, 37.52], [1.5, 1.57, 36.07], [3.0, 0.01, 34.61], [1.5, 1.57, 33.16]], "relaxed_positions_A": [[2.98, 4.68, 7.07], [5.98, 0.12, 7.32], [5.98, 2.99, 7.32], [1.31, 1.56, 7.46], [4.67, 1.56, 7.45], [2.99, 2.91, 7.5], [2.99, 0.2, 7.51], [5.98, 4.68, 8.18], [1.61, 1.56, 9.62], [4.38, 1.56, 9.62], [2.99, 3.1, 9.61], [2.99, 0.02, 9.62], [4.35, 4.68, 9.54], [1.63, 4.68, 9.54], [0.0, 1.56, 10.82], [2.99, 3.23, 11.65], [2.99, 6.12, 11.65], [4.49, 4.68, 11.74], [1.5, 4.68, 11.74], [0.0, 6.13, 11.87], [0.0, 3.22, 11.87], [2.99, 1.56, 12.68], [4.59, 4.68, 13.9], [1.4, 4.68, 13.9], [0.0, 0.0, 13.91], [0.0, 3.12, 13.91], [1.4, 1.56, 13.91], [4.59, 1.56, 13.91], [2.99, 4.68, 15.13], [0.0, 0.11, 15.94], [0.0, 3.01, 15.94], [1.5, 1.56, 16.07], [4.49, 1.56, 16.07], [2.99, 3.01, 16.2], [2.99, 0.11, 16.2], [0.0, 4.68, 17.01], [1.59, 1.56, 18.23], [4.39, 1.56, 18.23], [2.99, 3.12, 18.24], [2.99, 0.0, 18.24], [4.39, 4.68, 18.24], [1.59, 4.68, 18.24], [0.0, 1.56, 19.46], [2.99, 3.22, 20.27], [2.99, 6.13, 20.27], [4.49, 4.68, 20.4], [1.5, 4.68, 20.4], [0.0, 6.13, 20.53], [0.0, 3.22, 20.53], [2.99, 1.56, 21.34], [4.59, 4.68, 22.56], [1.4, 4.68, 22.56], [0.0, 0.0, 22.57], [0.0, 3.12, 22.57], [1.4, 1.56, 22.57], [4.59, 1.56, 22.57], [2.99, 4.68, 23.79], [0.0, 0.11, 24.6], [0.0, 3.01, 24.6], [1.5, 1.56, 24.73], [4.49, 1.56, 24.73], [2.99, 3.01, 24.86], [2.99, 0.11, 24.86], [0.0, 4.68, 25.67], [1.59, 1.56, 26.9], [4.39, 1.56, 26.9], [2.99, 3.12, 26.88], [2.99, 6.23, 26.89], [4.4, 4.68, 26.9], [1.59, 4.68, 26.9], [0.0, 1.56, 28.16], [2.99, 3.25, 28.91], [2.99, 6.11, 28.91], [4.51, 4.68, 29.07], [1.48, 4.68, 29.07], [0.0, 6.14, 29.26], [5.98, 3.21, 29.26], [2.99, 1.56, 29.86], [4.57, 4.68, 31.18], [1.41, 4.68, 31.18], [0.0, 0.01, 31.32], [-0.0, 3.1, 31.32], [1.46, 1.56, 31.15], [4.52, 1.56, 31.15], [0.0, 3.12, 43.2], [4.49, 4.68, 41.75], [0.0, 3.12, 40.3], [4.49, 4.68, 38.84], [0.0, 3.13, 37.36], [4.53, 4.68, 35.93], [-0.0, 3.12, 34.29], [4.21, 4.68, 33.1], [2.99, 3.12, 43.2], [1.5, 4.68, 41.75], [2.99, 3.12, 40.3], [1.5, 4.68, 38.84], [2.99, 3.12, 37.41], [1.46, 4.68, 35.93], [2.99, 3.1, 34.62], [1.78, 4.68, 33.09], [0.0, 0.0, 43.2], [4.49, 1.56, 41.75], [0.0, 0.0, 40.3], [4.49, 1.56, 38.84], [0.0, -0.01, 37.36], [4.54, 1.56, 35.94], [0.0, -0.0, 34.29], [4.22, 1.56, 33.11], [2.99, 0.0, 43.2], [1.5, 1.56, 41.75], [2.99, 0.0, 40.3], [1.5, 1.56, 38.84], [2.99, 0.0, 37.41], [1.44, 1.56, 35.94], [2.99, 0.02, 34.62], [1.77, 1.56, 33.11]], "largest_force_eV_per_A": 0.065}, "notes_on_the_results": {"warnings": ["Alone, the slab of Zn₂SnO₄ has states deep in its gap, as a face that isn't fully reconstructed does. Its bare levels, the dipole and the work may therefore be far from a real surface's, and so may the line-up where the crystals hardly bond.", "The Fermi level has reached r²SCAN's own conduction band, whose carriers hold it back, so the barriers are less sure. The edges are read just behind the relaxed atoms.", "Real FeRh is ferromagnetic only above about 370 K, and an antiferromagnet below that (Barton et al., Sci. Rep. 7, 44397).", "The joined cell is the search's own, and wasn't started again from the lower bare film, so it may not be the lowest. A lower one would have a higher work, and could have another line-up and dipole.", "The comparison with measurements had each search's own bare slabs and joined cell, so it doesn't test a work that is found this way.", "Another pair of endings ties with the first, in this ranking or in the potential's alone, so its values could have come first."], "why_null": "Values of electron_barrier_eV, hole_barrier_eV, work_of_separation_J_per_m2, shortest_distance_across_A, interface_dipole_eV, other_endings and bonding that aren't known to be sound are left out."}, "run_times": ["structure search with the learned potential PET-MAD and D3 (116 atoms): 241 s on 16 vCPUs (AMD EPYC).", "r²SCAN+rVV10 potentials and edges of a bulk crystal in our DFT code (14 atoms): 10 s on 16 vCPUs (AMD EPYC).", "HSE06 band edges of a bulk crystal in our DFT code (14 atoms): 15 s on 16 vCPUs (AMD EPYC).", "r²SCAN+rVV10 relaxation of a slab in our DFT code, 10 runs (32 to 116 atoms): 102 to 4,467 s each on 16 vCPUs (AMD EPYC, Intel Xeon).", "r²SCAN+rVV10 single point of a slab in our DFT code, 3 runs (116 atoms): 482 to 731 s each on 60 vCPUs (Intel Xeon).", "r²SCAN+rVV10 single point of a slab in our DFT code, 4 runs (32 to 84 atoms): 80 to 354 s each on 16 vCPUs (Intel Xeon).", "r²SCAN+rVV10 relaxation of the film that starts from the table's slab in our DFT code (32 atoms): 390 s on 16 vCPUs (Intel Xeon).", "r²SCAN+rVV10 single point of the film that starts from the table's slab in our DFT code (32 atoms): 314 s on 16 vCPUs (Intel Xeon).", "HSE06 band edges of Zn₂SnO₄, at listed points and over the zone, in our DFT code (14 atoms): 13 s on 16 vCPUs (Intel Xeon)."]}